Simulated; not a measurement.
{"formula": "ScZrZn", "space_group": "I4mm", "property": "plasma frequency and Fermi velocity", "method": {"name": "r²SCAN", "program": "The DFT code and BoltzTraP2 26.3.1", "known_error": "In our tests on 28 metals, its plasma frequencies missed the measured ones by 13% in the median and were mostly too high, most of all in the magnets Fe and FeSn, at 1.7 and 2.6 times the measured."}, "notes": ["BoltzTraP2 interpolated the bands from 1885 irreducible k-points. The sums over the Fermi surface are at 300 K, without spin–orbit coupling. The plasma frequency is Drude's, unscreened. All electrons are taken to have one mean free path λ, which isn't calculated. Correlations that make electrons heavier are left out."], "values": {"plasma_frequency_eV": 2.94, "rms_fermi_velocity_1e5_m_per_s": 2.3, "resistivity_times_mean_free_path_1e-16_ohm_m2": 14.9, "lowest_plasma_frequency_eV": 2.0, "highest_plasma_frequency_eV": 3.32, "resistivity_times_mean_free_path_along_best_axis_1e-16_ohm_m2": 11.9, "resistivity_times_mean_free_path_along_worst_axis_1e-16_ohm_m2": 29.3}, "structure": {"cell": {"a": 3.21, "c": 11.834}, "sites": [["Sc", "2a", 0, 0, 0], ["Zr", "2a", 0, 0, 0.3124], ["Zn", "2a", 0, 0, 0.6553]], "relaxed_in": "r²SCAN", "starting_structure": "a calculated one from the Alexandria database"}, "ground_state": {"method": "r²SCAN", "program": "dft", "energy_above_hull_meV_per_atom": 49, "magnetic_order": "none"}, "notes_on_the_results": {"notes": ["The plasma frequency is 3.32 eV in the ab plane and 2.00 along c, with a root mean square of 2.94. On their own k-mesh, these sums have 1.27 states per eV and atom at the Fermi level.", "The resistivity times λ is 11.9 × 10⁻¹⁶ Ω m² in the ab plane and 29.3 along c, with a harmonic mean of 14.9."]}, "run_times": {"this_property": ["r²SCAN single point with band energies, 6 runs (3 atoms, 800 k-points): from 9 s (bands at 320 k-points) to 37 s (bands at 712 k-points) on 4 vCPUs, summing to 2.6 min.", "r²SCAN single point with band energies (3 atoms, 800 k-points, bands at 1,885 k-points): 12 s on 16 vCPUs (AMD EPYC).", "BoltzTraP2, band interpolation and Boltzmann transport, 4 runs (3 atoms, 3 bands): from 3 s (108 irreducible k-points) to 25 s (1,885 irreducible k-points) on 4 vCPUs (AMD EPYC), summing to 38 s.", "Together these used 16 vCPU-minutes."]}}